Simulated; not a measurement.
{"formula": "CsCrP2Se3S4", "space_group": "C2", "property": "electric field gradients and quadrupole couplings", "method": {"name": "r²SCAN+rVV10", "program": "dft", "known_error": "In our tests on 74 crystals, none a known magnet or with a U, 83 quadrupole couplings lay typically 10% from the measured ones, but small ones can be far off, and in four salts with nearly degenerate d orbitals Fe's Mössbauer splittings were mostly 1.6 to 3 times too large."}, "notes": ["The gradients are for atoms at rest. Vzz is the tensor's principal value of largest size. A coupling is the size of eQVzz/h, for the isotope's tabulated quadrupole moment Q (Stone, IAEA, INDC(NDS)-0833, 2021). A site's number counts its element's sites in the structure's order.", "The gradients are those of the magnetic state, whose order, uneven filling of the orbitals or slight distortion can give a site a gradient or an asymmetry that the structure's symmetry forbids. Where it makes a site's atoms differ, the largest is given. An NQR line leaves out the hyperfine field of that order, which would split it.", "The remaining notes are on the crystal's structure and ground state.", "Without a U, the gap in r²SCAN+rVV10 of a compound with moments on an open d shell can be several times too narrow.", "r²SCAN+rVV10 can choose the wrong magnetic order, or give one to a crystal that really has none."], "values": {"sites": {"Cs": {"Vzz_1e21_V_per_m2": 5.35, "asymmetry": 0.69, "isotope": "133Cs", "quadrupole_coupling_size_MHz": 0.444, "highest_NQR_line_MHz": 0.09}, "Cr": {"Vzz_1e21_V_per_m2": 0.126, "asymmetry": 0.33, "isotope": "53Cr", "quadrupole_coupling_size_MHz": 0.459, "highest_NQR_line_MHz": 0.234}, "P": {"Vzz_1e21_V_per_m2": 2.31, "asymmetry": 0.4}, "Se1": {"Vzz_1e21_V_per_m2": -48.4, "asymmetry": 0.51}, "Se2": {"Vzz_1e21_V_per_m2": 41.9, "asymmetry": 0.48}, "S1": {"Vzz_1e21_V_per_m2": 18.3, "asymmetry": 0.43, "Vzz_axis": "towards a neighbouring P", "isotope": "33S", "quadrupole_coupling_size_MHz": 30.7, "highest_NQR_line_MHz": 15.8}, "S2": {"Vzz_1e21_V_per_m2": 17.6, "asymmetry": 0.57, "Vzz_axis": "towards a neighbouring P", "isotope": "33S", "quadrupole_coupling_size_MHz": 29.5, "highest_NQR_line_MHz": 15.5}}}, "structure": {"cell": {"a": 8.902, "b": 9.66, "c": 6.872, "beta": 96.84}, "sites": [["Cs", "2a", 0, 0, 0], ["Cr", "2b", 0, 0.6115, 0.5], ["P", "4c", 0.2038, 0.2668, 0.5774], ["Se", "2b", 0, 0.1231, 0.5], ["Se", "4c", 0.1535, 0.6381, 0.2134], ["S", "4c", 0.1432, 0.4418, 0.7074], ["S", "4c", 0.1764, 0.783, 0.6541]], "relaxed_in": "r²SCAN+rVV10", "starting_structure": "a calculated one from the Open Quantum Materials Database"}, "ground_state": {"method": "r²SCAN+rVV10", "program": "dft", "energy_above_hull_meV_per_atom": 1, "magnetic_order": "antiferromagnetic"}, "notes_on_the_results": {"notes": ["By Löwdin's projections, S1's p orbital along the axis of Vzz holds 1.17 electrons, and the two across it 1.70 each on average; S2's p orbital along the axis of Vzz holds 1.17 electrons, and the two across it 1.68 each on average. These counts move charge from anions to cations, so they compare only between sites with like neighbours, and to about 0.03 electron. In our tests such counts followed large changes of a gradient, but not always those of about 10%."]}, "run_times": {"this_property": ["r²SCAN+rVV10 single point with electric field gradients (22 atoms, 72 k-points, spin-polarised): 81 s on 16 vCPUs (Intel Xeon).", "r²SCAN+rVV10 single point (22 atoms, 72 k-points, spin-polarised): 2.1 min on 16 vCPUs (Intel Xeon).", "Together these used 55 vCPU-minutes."]}}